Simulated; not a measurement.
{"formula": "BaCoAgP", "space_group": "P4/nmm", "property": "Bader charges", "method": {"name": "r²SCAN, with Bader's analysis of the density", "program": "our DFT code", "known_error": "In our tests on over 100 crystals, our DFT code's and VASP's mean charges of an element differed by 0.01 e in the median, and by about 0.3 e at most, in perchlorates, where our DFT code's match a calculation with all the electrons."}, "notes": ["A Bader charge is not an oxidation state: in a salt it's usually smaller, and in an alloy it also counts how the atoms share the space.", "Our own script averages the atoms' charges, and gives any maximum of the density on a bond between two like atoms of a non-metal or metalloid to those atoms.", "Electrons between the atoms, as in an electride, count as an atom's unless the density has a maximum there.", "The remaining notes are on the crystal's structure and ground state.", "r²SCAN puts the magnetic metals Cr, Fe and Co too low in energy beside many of their compounds, so one that has been made can seem unstable, most of all where that element is among its competing phases.", "r²SCAN can give a metal moments that are too large, or that the real one lacks, and can choose the wrong order."], "caution": "The crystal's structure or ground state is in some doubt; see the notes after the results.", "values": {"mean_charges_e": {"Ba": 1.21, "Co": 0.13, "Ag": -0.4, "P": -0.93}, "mean_basin_volumes_Å3": {"Ba": 27.5, "Co": 11.9, "Ag": 26.5, "P": 21.4}}, "structure": {"origin_choice": 2, "cell": {"a": 3.86, "c": 11.717}, "sites": [["Ba", "2c", 0.25, 0.25, 0.2447], ["Co", "2a", 0.75, 0.25, 0], ["Ag", "2b", 0.75, 0.25, 0.5], ["P", "2c", 0.25, 0.25, 0.9068]], "relaxed_in": "r²SCAN", "starting_structure": "a calculated one from the Alexandria database"}, "ground_state": {"method": "r²SCAN", "program": "our DFT code", "energy_above_hull_meV_per_atom": 67, "magnetic_order": "antiferromagnetic", "kind_of_order_is_decided_in_this_method": false}, "notes_on_the_results": {"notes": ["The remaining notes are on the crystal's structure and ground state.", "The magnetic order is undecided, since the lowest states are too close to rank with confidence."]}, "run_times": {"this_property": ["Our DFT code, r²SCAN single point with Bader charges (16 atoms, 392 k-points, spin-polarised): 40 s on 16 vCPUs (AMD EPYC)."]}}